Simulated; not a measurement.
{"formula": "BaMg2InSn", "space_group": "P4/nmm", "property": "surface energy and work function", "of": {"face": "(0 0 1)", "terminations": ["Ba, with Sn at 1.37 Å beneath it as cut", "Mg, with 2 In at 1.73 Å beneath it as cut"]}, "method": {"name": "r²SCAN on a slab", "program": "dft", "known_error": "In our r²SCAN tests, work functions were 0.2 eV too low on average and up to 0.7 (37 faces of 16 crystals), and five elements' mean surface energies within 21% of measurement; compounds' are untested."}, "notes": ["The surface stress is rough: in our test on one face of a metal, it went from 0.8 to 1.9 N/m with the mesh and the thickness.", "The cut breaks 17.1 Ba–In (4.02 Å), 17.1 Ba–Mg (3.73 Å) and 4.3 Mg–Sn (2.86 Å) bonds per nm², for the two new faces together.", "The slab's two sides differ, so its energy and stress are their means, and any pair of numbers is in the order of the terminations.", "The slab is bare and stoichiometric. A learned potential (PET-OMat) chose its cut and starting positions, from which r²SCAN relaxed it, with its middle held. A reconstruction may have been missed, and no other thickness was tried.", "The values leave out spin–orbit coupling."], "structure": {"origin_choice": 2, "cell": {"a": 4.835, "c": 12.53}, "sites": [["Ba", "2c", 0.25, 0.25, 0.2438], ["Mg", "2a", 0.75, 0.25, 0], ["Mg", "2c", 0.25, 0.25, 0.6378], ["In", "2b", 0.75, 0.25, 0.5], ["Sn", "2c", 0.25, 0.25, 0.8657]], "relaxed_in": "r²SCAN", "starting_structure": "a calculated one from the Open Quantum Materials Database", "slab": {"atoms": 10, "thickness_A": 12.5, "surface_cell": {"a": 4.84, "b": 4.84, "gamma": 90.0}}}, "values": {"mean_surface_energy_J_per_m2": 0.68, "work_function_eV": [1.79, 3.07], "mean_tensile_surface_stress_averaged_over_directions_N_per_m": 0.1, "outer_atoms_move_out_from_slab_middle_A": [{"Ba": -0.27}, {"Mg": -0.17}]}, "ground_state": {"method": "r²SCAN", "program": "dft", "energy_above_hull_meV_per_atom": 0, "magnetic_order": "none"}, "run_times": {"this_property": ["The learned potential PET-OMat, first guess at the structure, which DFT may not use (10 atoms): 7 s on 4 vCPUs (Intel Xeon).", "The learned potential PET-OMat, screening and relaxations of candidate slabs, 3 runs (at most 112 atoms): from 42 s (1 face) to 7.7 min (13 faces) on 16 vCPUs (AMD EPYC), summing to 9.1 min.", "r²SCAN relaxation in a fixed cell, 3 runs (cell with vacuum): from 15 s (10 atoms, 64 k-points, 4 steps) to 1.9 min (40 atoms, 18 k-points, 5 steps) on 16 vCPUs (Intel Xeon), summing to 3.1 min.", "r²SCAN single point, 5 runs: from 15 s (10 atoms, 864 k-points) to 76 s (40 atoms, 32 k-points, cell with vacuum) on 16 vCPUs (Intel Xeon), summing to 3.1 min.", "r²SCAN single point (10 atoms, 144 k-points, cell with vacuum): 41 s on 4 vCPUs (Intel Xeon).", "Together these used 4.1 vCPU-hours.", "These runs were for 3 cuts of its faces together."]}}